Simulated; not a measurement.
{"material": "amorphous Ge₂₈Te₆₂Se₁₀", "nominal_atomic_percent": {"Ge": 28.0, "Se": 10.0, "Te": 62.0}, "how_its_cells_were_made": "A learned potential (a NEP) cooled 6 melts of about 100 atoms (starting temperature 1200 K) at 0.7 K/ps, under 0.3 GPa, and another, PET-MAD, annealed them. VASP, in r²SCAN+rVV10 without spin, then relaxed each glass's atoms and volume at 0 K. The melts were cooled under a load, which was chosen to bring six trial glasses near their measured densities. So fast a quench leaves more disorder than a real glass has, and the composition may really crystallise or unmix.", "cell": "Number 6 of 6. One cell's values scatter about the glass's.", "atoms_in_the_cell": {"Ge": 28, "Se": 10, "Te": 62}, "structure": {"method": "A learned potential's quench, last relaxed in r²SCAN+rVV10 by our DFT code.", "cubic_cell_side_angstrom": 14.976, "positions_angstrom": {"Ge": [[6.87, 12.51, 12.9], [5.95, 4.79, 13.85], [2.72, 14.42, 5.99], [9.76, 11.86, 1.99], [10.15, 8.48, 11.77], [6.48, 5.99, 2.28], [13.66, 2.44, 1.23], [2.22, 6.79, 9.31], [6.67, 0.94, 14.03], [11.06, 2.21, 3.74], [2.98, 14.55, 12.87], [3.31, 11.5, 4.22], [10.15, 6.5, 3.26], [11.02, 8.61, 0.34], [3.26, 7.32, 0.26], [8.77, 14.34, 5.1], [13.28, 11.64, 0.64], [13.55, 6.57, 11.3], [10.42, 0.92, 8.1], [11.18, 7.29, 8.3], [0.96, 1.72, 3.88], [3.9, 9.75, 0.28], [5.67, 6.18, 8.75], [8.44, 12.62, 8.36], [8.71, 5.07, 10.33], [0.59, 11.08, 1.43], [8.09, 6.53, 6.03], [5.01, 9.19, 6.74]], "Se": [[11.93, 0.97, 1.79], [10.16, 3.11, 7.12], [12.9, 9.65, 14.34], [9.05, 9.92, 0.66], [1.94, 10.89, 14.48], [3.25, 1.46, 4.53], [7.34, 6.34, 0.09], [4.7, 12.98, 5.45], [11.9, 7.8, 2.38], [8.88, 0.92, 3.37]], "Te": [[5.13, 6.53, 6.11], [2.4, 9.54, 5.81], [0.74, 2.41, 10.46], [9.14, 1.74, 13.61], [12.67, 0.92, 9.4], [13.5, 5.4, 8.83], [13.56, 11.15, 6.98], [3.88, 6.14, 13.0], [3.93, 0.78, 8.17], [7.92, 4.06, 8.01], [3.67, 14.34, 0.47], [12.49, 13.55, 13.99], [10.73, 6.69, 13.59], [11.1, 4.46, 10.88], [5.68, 10.0, 13.43], [5.51, 14.94, 11.86], [1.22, 12.77, 3.31], [14.14, 0.3, 5.2], [1.03, 7.75, 11.37], [12.64, 8.48, 6.24], [3.28, 3.22, 6.96], [12.17, 11.69, 2.99], [8.13, 11.93, 4.13], [9.59, 10.98, 12.52], [9.89, 14.67, 11.77], [10.33, 10.07, 5.38], [6.53, 13.78, 0.59], [6.92, 0.35, 6.61], [3.64, 4.52, 9.57], [0.66, 8.77, 2.63], [0.69, 7.1, 0.46], [4.25, 8.51, 9.3], [10.52, 11.96, 10.05], [9.59, 13.91, 0.47], [0.39, 4.19, 4.57], [0.31, 11.78, 11.14], [10.96, 13.97, 6.41], [9.71, 4.13, 2.04], [1.48, 0.03, 9.41], [5.03, 10.58, 2.48], [8.8, 8.94, 7.46], [12.32, 8.86, 10.36], [4.24, 12.39, 9.08], [8.02, 7.59, 10.5], [14.93, 4.56, 12.97], [13.66, 2.28, 7.14], [11.05, 5.83, 5.56], [7.33, 3.79, 3.44], [1.15, 11.01, 7.94], [12.82, 3.0, 13.82], [8.22, 0.24, 9.4], [6.75, 3.8, 11.54], [14.87, 14.13, 12.61], [6.67, 11.4, 10.09], [13.49, 4.64, 2.6], [5.09, 2.68, 0.19], [0.63, 6.62, 7.31], [7.89, 7.89, 3.51], [1.06, 1.39, 1.28], [3.91, 6.02, 2.43], [2.03, 2.39, 12.95], [3.05, 11.7, 11.59]]}}, "density": {"method": "The volume that VASP's r²SCAN+rVV10 gave after the learned potential's quench.", "known_error": "It was about 4% under the measured density in 32 chalcogenide glasses and films.", "g_per_cm3": 5.31}, "thermal_conductivity": {"method": "Calculated by the harmonic theory of Allen and Feldman, in r²SCAN+rVV10 without spin, by our plane-wave PAW DFT code. That relaxed the cell's atoms again at its volume, to 0.003 eV/Å, and found its force constants by perturbation theory, at 300 eV and Γ. They were interpolated to 4×4×4 wavevectors, with the long-ranged forces of the Born charges. A mode's diffusivity sums its couplings to the others by the heat flux, and we gave that sum's delta function a Gaussian's standard deviation of 0.29 meV, which is four spacings of the lower half of the modes. The modes have Bose–Einstein statistics, and the structure is frozen at every temperature. Anharmonicity, the long free paths of sound waves, any electrons' heat and a film's interfaces are left out.", "known_error": "It usually reads low, and it failed its check on changes. For about 35 chalcogenide glasses and films at room temperature, it gave a median of about 0.75 of the measured value, and 0.6 to 1.15 for eight in ten. Most bulk selenides read about 0.7, as did Ge₂Sb₂Te₅, the best-measured film, while one laboratory's films and two Te-rich glasses mostly read high. It followed the changes among bulk Ge–Ga–Se glasses, but among like tellurides it did worse than assuming none. Other temperatures are unchecked, and many such glasses soften or crystallise below 600 K.", "at_300_k_w_per_m_k": 0.141, "along_x_y_and_z_at_300_k_w_per_m_k": [0.149, 0.137, 0.137], "by_temperature_w_per_m_k": {"100 K": 0.133, "150 K": 0.138, "200 K": 0.14, "250 K": 0.14, "300 K": 0.141, "400 K": 0.141, "500 K": 0.142, "600 K": 0.142}}, "dielectric_response": {"method": "Perturbation theory in r²SCAN+rVV10 by our DFT code, on one shifted k-point, with the ions' part from the harmonic modes at Γ. One soft mode can dominate that part in a cell.", "known_error": "These weren't checked against measurements, and defect levels in a quenched cell's gap can inflate them. In 99 chalcogenide cells the electronic constant was a median 6% above that of a method in VASP, and the static one 9%. In this cell, the program warned that the k-points may be too few for this response.", "electronic_dielectric_constant": 16.6, "static_dielectric_constant": 30.8, "mean_born_charges_e": {"Ge": 2.36, "Se": -1.88, "Te": -0.76}}, "run_times": ["r²SCAN+rVV10 relaxation, perturbation theory with a field and Allen–Feldman sums in our DFT code (100 atoms): 2,891 s on 16 vCPUs (AMD EPYC)."]}